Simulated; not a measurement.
{"formula": "HfTiRuIr", "space_group": "F-43m", "property": "orbital make-up of the electronic states", "method": {"name": "r²SCAN, with Löwdin's projections of the states", "program": "our DFT code", "known_error": "In our tests on 61 crystals, our DFT code and VASP agreed within 0.05 eV on a centre and 1 point on a share nine times in ten, but another choice of orbitals often changes a share by 10 to 60% of itself, and typically moves a centre by 0.1 eV, or by 0.3 for an early metal's d and 0.7 for a metal's p."}, "notes": ["Our DFT code projects the states on free atoms' orbitals, made orthogonal by Löwdin's method, and our own script averages over energy, so counts and shares are approximate.", "A shell's centre is the mean energy of the middle 80% of its filled states, over all its element's atoms, and its marks are the means around their 10% and 90% points. Its count includes its share of the bonds, so a formally empty shell has one too.", "Energies are from the Fermi level, and states are counted down to −12 eV, or −17 for Hf 5d and Ti 3d. A shell may have gaps between its marks, so its centre is a mean and needn't be a level. Weight in a distant band can pull a mark far out, and the centre too.", "Densities of states are of both spins, and are converged to about 5%, except beside narrow peaks and in dips. Those at the Fermi level are averaged over about 0.1 eV, so beside a steep edge they take in its tail.", "The rest of the states lies in shells that aren't named, such as most elements' outer s, or in no orbital, as between the atoms. Most metals' empty p shells aren't projected on, so their neighbours' counts and shares take in part of that weight.", "These states are calculated without spin–orbit coupling, which would split Hf 5d and Ir 5d.", "The remaining notes are on the crystal's structure and ground state.", "The magnetic orders were compared without spin–orbit coupling, which is strong on Ru, and can change which is lowest."], "caution": "The crystal's structure or ground state is in some doubt; see the notes after the results.", "structure": {"cell": {"a": 6.34}, "sites": [["Hf", "4a", 0, 0, 0], ["Ti", "4b", 0.5, 0.5, 0.5], ["Ru", "4c", 0.25, 0.25, 0.25], ["Ir", "4d", 0.75, 0.75, 0.75]], "relaxed_in": "r²SCAN", "starting_structure": "a calculated one from the Alexandria database"}, "values": {"filled_shells": {"Hf 5d": {"electrons_per_atom": 3.0, "centre_eV": -3.77, "lower_mark_eV": -5.7, "upper_mark_eV": -1.4}, "Ti 3d": {"electrons_per_atom": 2.7, "centre_eV": -3.02, "lower_mark_eV": -5.3, "upper_mark_eV": -0.6}, "Ru 4d": {"electrons_per_atom": 7.4, "centre_eV": -3.18, "lower_mark_eV": -5.2, "upper_mark_eV": -1.8}, "Ir 5d": {"electrons_per_atom": 7.9, "centre_eV": -4.1, "lower_mark_eV": -5.4, "upper_mark_eV": -2.3}}, "states_at_the_fermi_level_per_eV_per_atom": 0.76, "mean_states_per_eV_per_atom_in_ranges_from_the_fermi_level": {"−1.5 to 0 eV": 0.3, "−0.3 to 0 eV": 0.57, "0 to 0.3 eV": 1.02, "0 to 1.5 eV": 1.59}, "shares_at_the_fermi_level_percent": {"Ti 3d": 36, "Ru 4d": 23, "Ir 5d": 19, "Hf 5d": 13, "the rest": 9}, "states_at_the_fermi_level_per_eV_per_atom_of_its_element": {"Hf 5d": 0.39, "Ti 3d": 1.09, "Ru 4d": 0.71, "Ir 5d": 0.59}}, "ground_state": {"method": "r²SCAN", "program": "our DFT code", "energy_above_hull_meV_per_atom": 99, "magnetic_order": "ferromagnetic", "kind_of_order_is_decided_in_this_method": false}, "notes_on_the_results": {"notes": ["Within 1.5 eV of the Fermi level the density of states, per eV and atom and averaged over about 0.1 eV, is highest (1.95) at +1.10 eV. Within 1.5 eV of the Fermi level it is lowest (0.13) at −0.65 eV.", "The remaining notes are on the crystal's structure and ground state.", "The magnetic order is undecided, since the lowest states are too close to rank with confidence. DFT often gives a metal weak moments that the real one lacks, so this one's may not be real."]}, "run_times": {"this_property": ["Our DFT code, r²SCAN single point with density of states (4 atoms, 10×10×10 k-mesh, 18×18×18 k-mesh for the density of states, spin-polarised): 45 s on 4 vCPUs (AMD EPYC)."]}}